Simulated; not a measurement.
{"formula": "HfPd5Al4", "space_group": "P4/mmm", "property": "plasma frequency and Fermi velocity", "method": {"name": "r²SCAN", "program": "The DFT code and BoltzTraP2 26.3.1", "known_error": "In our tests on 28 metals, its plasma frequencies missed the measured ones by 13% in the median and were mostly too high, most of all in the magnets Fe and FeSn, at 1.7 and 2.6 times the measured."}, "notes": ["BoltzTraP2 interpolated the bands from 1221 irreducible k-points. The sums over the Fermi surface are at 300 K, without spin–orbit coupling. The plasma frequency is Drude's, unscreened. All electrons are taken to have one mean free path λ, which isn't calculated. Correlations that make electrons heavier are left out.", "These are the figures of the magnetic order that is given, and can change much with that order."], "caution": "The crystal's structure or ground state is in some doubt; see the notes after the results.", "structure": {"cell": {"a": 3.04, "c": 16.139}, "sites": [["Hf", "1a", 0, 0, 0], ["Pd", "1d", 0.5, 0.5, 0.5], ["Pd", "2h", 0.5, 0.5, 0.1222], ["Pd", "2h", 0.5, 0.5, 0.3094], ["Al", "2g", 0, 0, 0.2136], ["Al", "2g", 0, 0, 0.4051]], "relaxed_in": "r²SCAN", "starting_structure": "a calculated one from the Alexandria database"}, "values": {"plasma_frequency_eV": 6.13, "rms_fermi_velocity_1e5_m_per_s": 7.17, "resistivity_times_mean_free_path_1e-16_ohm_m2": 10.1, "lowest_plasma_frequency_eV": 4.17, "highest_plasma_frequency_eV": 6.9, "resistivity_times_mean_free_path_along_best_axis_1e-16_ohm_m2": 7.9, "resistivity_times_mean_free_path_along_worst_axis_1e-16_ohm_m2": 22.7}, "ground_state": {"method": "r²SCAN", "program": "dft", "energy_above_hull_meV_per_atom": 50, "magnetic_order": "antiferromagnetic", "kind_of_order_is_decided_in_this_method": false}, "notes_on_the_results": {"notes": ["The plasma frequency is 6.90 eV in the ab plane and 4.17 along c, with a root mean square of 6.13. On their own k-mesh, these sums have 0.42 states per eV and atom at the Fermi level.", "The resistivity times λ is 7.90 × 10⁻¹⁶ Ω m² in the ab plane and 22.7 along c, with a harmonic mean of 10.1.", "The remaining notes are on the crystal's structure and ground state.", "The magnetic order is undecided, since the lowest states are too close to rank with confidence. DFT often gives a metal weak moments that the real one lacks, so this one's may not be real."]}, "run_times": {"this_property": ["r²SCAN single point with band energies, 13 runs (20 atoms, 288 k-points, spin-polarised): from 51 s (bands at 256 k-points) to 1.9 min (bands at 320 k-points) on 16 vCPUs (AMD EPYC), summing to 16 min.", "BoltzTraP2, band interpolation and Boltzmann transport, 5 runs (20 atoms, 28 bands): from 11 s (42 irreducible k-points) to 35 s (1,221 irreducible k-points) on 4 vCPUs (AMD EPYC), summing to 1.8 min.", "Together these used 4.5 vCPU-hours."]}}